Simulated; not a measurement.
{"formula": "RbCuFe2Cl8", "space_group": "C2/m", "property": "electric field gradients and quadrupole couplings", "method": {"name": "r²SCAN+U+rVV10 (U = 2.5 eV on Fe)", "program": "dft", "known_error": "In our tests on 74 crystals, none a known magnet or with a U, 83 quadrupole couplings lay typically 10% from the measured ones, but small ones can be far off, and in four salts with nearly degenerate d orbitals Fe's Mössbauer splittings were mostly 1.6 to 3 times too large."}, "notes": ["The gradients are for atoms at rest. Vzz is the tensor's principal value of largest size. A coupling is the size of eQVzz/h, for the isotope's tabulated quadrupole moment Q (Stone, IAEA, INDC(NDS)-0833, 2021). A site's number counts its element's sites in the structure's order.", "The gradients are those of the magnetic state, whose order, uneven filling of the orbitals or slight distortion can give a site a gradient or an asymmetry that the structure's symmetry forbids. Where it makes a site's atoms differ, the largest is given. An NQR line leaves out the hyperfine field of that order, which would split it.", "The remaining notes are on the crystal's structure and ground state.", "r²SCAN binds monovalent Cu in halides too weakly against divalent Cu and the metal, by 0.3 to 0.5 eV for each Cu atom in our tests against measurement. So it makes the real CuCl, CuBr and CuI unstable, and halides with less Cu too stable.", "In our tests on five chlorides and bromides, the gap in r²SCAN with a U was up to 1.5 eV too narrow.", "r²SCAN+U+rVV10 can choose the wrong magnetic order, or give one to a crystal that really has none."], "structure": {"cell": {"a": 9.957, "b": 7.09, "c": 9.118, "beta": 100.15}, "sites": [["Rb", "2a", 0, 0, 0], ["Cu", "2c", 0, 0, 0.5], ["Fe", "4i", 0.3951, 0, 0.7091], ["Cl", "4i", 0.2383, 0, 0.5035], ["Cl", "4i", 0.3195, 0, 0.9229], ["Cl", "8j", 0.0288, 0.2487, 0.7021]], "relaxed_in": "r²SCAN+U+rVV10 (U = 2.5 eV on Fe)", "starting_structure": "a calculated one from the Alexandria database"}, "values": {"sites": {"Rb": {"Vzz_1e21_V_per_m2": -4.21, "asymmetry": 0.44, "isotope": "87Rb", "quadrupole_coupling_size_MHz": 13.6, "highest_NQR_line_MHz": 7.02}, "Cu": {"Vzz_1e21_V_per_m2": 1.53, "asymmetry": 0.47, "Vzz_axis": "at 83° to its shortest bond (to Cl)", "isotope": "63Cu", "quadrupole_coupling_size_MHz": 8.13, "highest_NQR_line_MHz": 4.21}, "Fe": {"Vzz_1e21_V_per_m2": -2.39, "asymmetry": 0.27}, "Cl1": {"Vzz_1e21_V_per_m2": 10.9, "asymmetry": 0.7, "isotope": "35Cl", "quadrupole_coupling_size_MHz": 21.5, "highest_NQR_line_MHz": 11.6}, "Cl2": {"Vzz_1e21_V_per_m2": 9.85, "asymmetry": 0.13, "isotope": "35Cl", "quadrupole_coupling_size_MHz": 19.5, "highest_NQR_line_MHz": 9.76}, "Cl3": {"Vzz_1e21_V_per_m2": 10.8, "asymmetry": 0.34, "isotope": "35Cl", "quadrupole_coupling_size_MHz": 21.4, "highest_NQR_line_MHz": 10.9}}}, "ground_state": {"method": "r²SCAN+U+rVV10", "program": "dft", "energy_above_hull_meV_per_atom": 62, "magnetic_order": "antiferromagnetic"}, "notes_on_the_results": {"notes": ["By Löwdin's projections, Cu's d orbitals hold 9.72 electrons, and dxy + dx²−y² − (dxz + dyz)/2 − dz² is −0.02, with z along the axis of Vzz. These counts move charge from anions to cations, so they compare only between sites with like neighbours, and to about 0.03 electron. A positive imbalance makes Vzz more positive, but uneven p orbitals, which aren't counted, often outweigh it."]}, "run_times": {"this_property": ["r²SCAN+U+rVV10 single point with electric field gradients (24 atoms, 60 k-points, spin-polarised): 63 s on 16 vCPUs (Intel Xeon).", "r²SCAN+U+rVV10 single point (24 atoms, 60 k-points, spin-polarised): 87 s on 16 vCPUs (Intel Xeon).", "Together these used 40 vCPU-minutes."]}}